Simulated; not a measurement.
{"formula": "Ag2Ga7", "space_group": "P-31m", "property": "orbital make-up of the electronic states", "method": {"name": "r²SCAN, with Löwdin's projections of the states", "program": "our DFT code", "known_error": "In our tests on 61 crystals, our DFT code and VASP agreed within 0.05 eV on a centre and 1 point on a share nine times in ten, but another choice of orbitals often changes a share by 10 to 60% of itself, and typically moves a centre by 0.1 eV, or by 0.3 for an early metal's d and 0.7 for a metal's p."}, "notes": ["Our DFT code projects the states on free atoms' orbitals, made orthogonal by Löwdin's method, and our own script averages over energy, so counts and shares are approximate.", "A shell's centre is the mean energy of the middle 80% of its filled states, over all its element's atoms, and its marks are the means around their 10% and 90% points. Its count includes its share of the bonds, so a formally empty shell has one too.", "Energies are from the Fermi level, and states are counted down to −12 eV, or −17 for Ga 4s and Ga 4p. A shell may have gaps between its marks, so its centre is a mean and needn't be a level. Weight in a distant band can pull a mark far out, and the centre too.", "Densities of states are of both spins, and are converged to about 5%, except beside narrow peaks and in dips. Those at the Fermi level are averaged over about 0.1 eV, so beside a steep edge they take in its tail.", "The rest of the states lies in shells that aren't named, such as most elements' outer s, or in no orbital, as between the atoms. Most metals' empty p shells aren't projected on, so their neighbours' counts and shares take in part of that weight."], "values": {"filled_shells": {"Ag 4d": {"electrons_per_atom": 9.7, "centre_eV": -5.45, "lower_mark_eV": -6.5, "upper_mark_eV": -4.2}, "Ga 4s": {"electrons_per_atom": 1.2, "centre_eV": -5.64, "lower_mark_eV": -10.1, "upper_mark_eV": -1.1}, "Ga 4p": {"electrons_per_atom": 2.0, "centre_eV": -4.36, "lower_mark_eV": -9.2, "upper_mark_eV": -0.8}}, "states_at_the_fermi_level_per_eV_per_atom": 0.36, "mean_states_per_eV_per_atom_in_ranges_from_the_fermi_level": {"−1.5 to 0 eV": 0.32, "−0.3 to 0 eV": 0.34, "0 to 0.3 eV": 0.34, "0 to 1.5 eV": 0.34}, "shares_at_the_fermi_level_percent": {"Ga 4p": 57, "Ga 4s": 30, "Ag 4d": 5, "the rest": 8}, "states_at_the_fermi_level_per_eV_per_atom_of_its_element": {"Ag 4d": 0.08, "Ga 4s": 0.14, "Ga 4p": 0.26}}, "structure": {"cell": {"a": 5.273, "c": 6.514}, "sites": [["Ag", "2c", "1/3", "2/3", 0], ["Ga", "1a", 0, 0, 0], ["Ga", "6k", 0.335, 0, 0.3352]], "relaxed_in": "r²SCAN", "starting_structure": "a calculated one from the Alexandria database"}, "ground_state": {"method": "r²SCAN", "program": "our DFT code", "energy_above_hull_meV_per_atom": 106, "magnetic_order": "none"}, "notes_on_the_results": {"notes": ["Within 1.5 eV of the Fermi level the density of states, per eV and atom and averaged over about 0.1 eV, is highest (0.41) at +1.40 eV. Within 1.5 eV of the Fermi level it is lowest (0.30) at −1.10 eV."]}, "run_times": {"this_property": ["Our DFT code, r²SCAN single point with density of states (9 atoms, 384 k-points, 2,250-point k-mesh for the density of states): 16 s on 16 vCPUs (AMD EPYC)."]}}